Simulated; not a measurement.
{"material": "amorphous Hf₈₄Al₉Zr₇ oxide", "family": "amorphous high-κ oxides", "design": {"base": "Hf", "second": "Zr", "second_percent": 7, "third": "Al", "third_percent": 9, "fourth": null, "fourth_percent": 0, "nitrogen": 0}, "nominal_atomic_percent": {"Al": 3.05, "Hf": 28.43, "O": 66.16, "Zr": 2.37}, "method": "One cell of this glass, which learned potentials quenched from the melt and DFT then relaxed. One cell's values scatter about the glass's. Springs kept the hot anions from pairing. So fast a quench leaves more disorder than a real glass has, and the composition may really crystallise or unmix. VASP then calculated the cells in r²SCAN+rVV10 at one k-point, without spin. A cell counts as relaxed if no force is over 0.15 eV/Å. A learned potential proposes how the ions follow a strain or a field, and directions in which it slides are pinned. That can leave one cell's modulus a fifth too high. The moduli are Voigt's averages, an upper bound. Neighbours are counted within 1.32 times the cation's usual distance to its three nearest anions, and their means are over the cations. The mean bond length averages each kind of bond's median. The formation energy is from the elements' crystals and molecules, whose runs had their own cutoff and k-meshes, with no correction. The electrons' responses are plain r²SCAN's. The spectrum is of independent electrons on a finer mesh, with the empty bands raised by HSE06's shift. Tauc's line is fitted where α is 30,000 to 200,000 per cm, and no gap is given where it ends well below the cells' lowest transitions. The index is at 633 nm, from ε∞ in a finite field, with that spectrum's dispersion.", "check_against_measurements": {"summary": "Against measurements on dense films and bulk glasses of oxides and oxynitrides, this method's mean error, and its root-mean-square error in a change, were: density 1% low and 5% (45 cases); Young's modulus 18% low and 21% (29 cases); index 1% high and 3% (34 cases); dielectric constant κ 3% low and 37% (76 cases); Tauc gap 13% low and 23% (31 cases, and 1 with no value). Over amorphous materials of all sorts, they were 1% high and 2% for 50 bond lengths, and 1% high and 13% for 53 coordination numbers. No formation energy or thermal conductivity was compared.", "properties": {"density": {"bar": "met", "least_change_taken_as_resolved": "12%"}, "Young's modulus": {"bar": "missed, with an error in a change of 21% (23% among films), against a bar of 11% and 64% for predicting no change", "least_change_taken_as_resolved": "26%"}, "refractive index": {"bar": "missed, with an error in a change of 4.1% among films, against a bar of 3.5% and 19% for predicting no change", "least_change_taken_as_resolved": "7%"}, "dielectric constant κ": {"bar": "missed, with an error in a change of 37% (45% among films), against a bar of 15% and 90% for predicting no change", "least_change_taken_as_resolved": "57%"}, "Tauc gap": {"bar": "missed, with an error in a change of 23%, against a bar of 9% and 39% for predicting no change", "least_change_taken_as_resolved": "26%"}, "mean bond length": {"bar": "missed, with an error in a change of 2.7% among films, against a bar of 2% and 22% for predicting no change", "least_change_taken_as_resolved": "4%"}, "mean coordination number": {"bar": "missed, with an error in a change of 13% (15% among films), against a bar of 10% and 69% for predicting no change", "least_change_taken_as_resolved": "17%"}}}, "atoms_in_the_cell": {"Al": 4, "Hf": 28, "O": 66, "Zr": 2}, "density_g_per_cm3": 8.836, "youngs_modulus_gpa": 169.625, "mean_coordination": 6.353, "mean_bond_length_angstrom": 2.091, "formation_energy_ev_per_atom": -3.668, "static_dielectric_constant": 18.248, "refractive_index": 2.078, "tauc_gap_ev": 5.368, "bulk_modulus_gpa": 150.372, "shear_modulus_gpa": 64.644, "electronic_dielectric_constant": 4.197, "hse06_gap_between_levels_at_gamma_ev": 5.154, "failures": [], "structure_from_the_learned_potential": {"cubic_cell_side_angstrom": 10.63, "positions_angstrom": {"Al": [[9.262, 4.423, 3.833], [1.991, 4.391, 6.661], [6.081, 6.255, 8.698], [0.988, 0.769, 2.829]], "Hf": [[3.489, 9.049, 8.493], [1.004, 7.083, 7.392], [7.561, 5.627, 1.321], [4.652, 5.55, 2.712], [2.45, 8.754, 2.871], [2.649, 6.38, 10.29], [4.877, 3.196, 7.358], [1.76, 1.25, 6.633], [7.173, 5.471, 6.1], [6.111, 3.147, 10.466], [9.327, 0.96, 8.87], [5.394, 8.155, 0.523], [1.305, 3.991, 1.507], [9.899, 2.957, 6.237], [0.764, 9.581, 10.498], [3.189, 2.842, 3.88], [6.913, 2.752, 4.008], [8.668, 7.998, 9.699], [10.446, 7.037, 1.914], [1.676, 3.395, 9.264], [3.385, 0.802, 0.49], [4.772, 0.099, 5.931], [7.057, 7.923, 3.79], [8.561, 0.003, 1.471], [7.267, 8.991, 6.622], [5.592, 0.367, 2.564], [3.848, 6.483, 5.696], [9.323, 4.743, 9.068]], "O": [[5.455, 6.266, 7.009], [9.674, 8.754, 0.931], [5.691, 6.146, 4.468], [0.031, 3.803, 10.352], [3.061, 7.801, 6.946], [0.537, 8.112, 3.493], [3.947, 6.797, 1.161], [0.646, 1.627, 8.318], [7.636, 5.322, 8.032], [1.287, 2.468, 2.936], [4.697, 9.854, 10.073], [7.883, 4.143, 10.52], [2.834, 4.413, 0.038], [5.699, 4.574, 1.208], [6.446, 3.563, 5.885], [5.74, 9.061, 5.101], [3.517, 1.672, 5.494], [0.234, 8.565, 6.385], [2.809, 2.864, 7.652], [7.803, 7.278, 5.579], [10.508, 0.856, 5.932], [5.863, 1.032, 4.42], [5.063, 3.568, 3.512], [4.488, 7.354, 9.386], [8.368, 9.514, 4.895], [10.442, 4.939, 2.69], [9.959, 9.468, 9.019], [2.811, 4.598, 2.825], [3.716, 4.408, 5.937], [9.186, 6.306, 0.243], [6.146, 7.025, 2.162], [5.404, 9.543, 7.578], [7.314, 9.521, 10.454], [9.995, 0.659, 0.157], [1.724, 5.955, 5.867], [1.766, 10.538, 1.512], [5.36, 1.4, 0.852], [7.556, 1.565, 9.9], [5.45, 4.402, 8.915], [6.75, 6.776, 10.356], [2.058, 2.219, 0.282], [1.748, 8.004, 9.171], [2.358, 10.444, 9.596], [8.964, 2.704, 4.414], [5.721, 1.358, 7.11], [1.089, 5.908, 0.839], [1.73, 10.345, 4.115], [9.972, 6.648, 8.523], [7.335, 7.828, 8.21], [7.666, 4.446, 3.06], [4.301, 9.458, 1.968], [7.904, 10.573, 7.776], [1.65, 8.155, 1.108], [3.007, 10.363, 6.974], [1.282, 3.079, 5.58], [0.312, 4.236, 7.63], [8.581, 6.919, 2.811], [3.425, 7.257, 3.823], [7.401, 1.481, 2.341], [7.013, 9.501, 2.427], [3.667, 1.323, 2.66], [8.884, 2.787, 7.945], [9.154, 4.854, 5.561], [9.964, 0.157, 2.912], [2.274, 5.405, 8.433], [4.808, 1.98, 9.245]], "Zr": [[6.181, 0.326, 9.059], [10.346, 9.626, 4.835]]}}, "structure_relaxed_by_dft": {"cubic_cell_side_angstrom": 10.604, "positions_angstrom": {"Al": [[9.238, 4.42, 3.822], [1.989, 4.383, 6.653], [6.065, 6.25, 8.677], [0.976, 0.778, 2.834]], "Hf": [[3.476, 9.028, 8.474], [1.001, 7.06, 7.37], [7.548, 5.606, 1.322], [4.643, 5.539, 2.706], [2.436, 8.748, 2.863], [2.661, 6.358, 10.261], [4.868, 3.173, 7.327], [1.759, 1.243, 6.614], [7.16, 5.465, 6.086], [6.091, 3.146, 10.441], [9.314, 0.946, 8.836], [5.407, 8.151, 0.525], [1.313, 3.976, 1.496], [9.877, 2.948, 6.215], [0.764, 9.549, 10.475], [3.164, 2.855, 3.892], [6.89, 2.753, 4.012], [8.654, 7.96, 9.669], [10.428, 7.009, 1.91], [1.676, 3.367, 9.242], [3.374, 0.778, 0.518], [4.753, 0.095, 5.913], [7.041, 7.907, 3.776], [8.534, 0.013, 1.444], [7.234, 8.97, 6.605], [5.582, 0.381, 2.566], [3.839, 6.471, 5.676], [9.297, 4.717, 9.052]], "O": [[5.439, 6.26, 6.989], [9.646, 8.722, 0.922], [5.691, 6.129, 4.463], [0.034, 3.788, 10.328], [3.045, 7.776, 6.931], [0.534, 8.112, 3.48], [3.95, 6.784, 1.151], [0.655, 1.614, 8.306], [7.621, 5.32, 8.021], [1.276, 2.473, 2.938], [4.679, 9.841, 10.052], [7.871, 4.112, 10.509], [2.846, 4.395, 0.035], [5.683, 4.565, 1.2], [6.442, 3.549, 5.886], [5.699, 9.035, 5.062], [3.527, 1.684, 5.503], [0.216, 8.547, 6.372], [2.804, 2.85, 7.632], [7.794, 7.272, 5.571], [10.455, 0.859, 5.94], [5.847, 1.038, 4.42], [5.047, 3.565, 3.51], [4.496, 7.347, 9.355], [8.32, 9.498, 4.861], [10.406, 4.926, 2.664], [9.932, 9.436, 8.99], [2.802, 4.603, 2.822], [3.706, 4.389, 5.906], [9.17, 6.278, 0.241], [6.134, 7.006, 2.156], [5.385, 9.509, 7.554], [7.28, 9.478, 10.422], [9.987, 0.644, 0.145], [1.717, 5.939, 5.84], [1.741, 10.501, 1.528], [5.34, 1.412, 0.849], [7.561, 1.532, 9.901], [5.44, 4.395, 8.884], [6.741, 6.75, 10.334], [2.061, 2.212, 0.301], [1.742, 7.983, 9.152], [2.351, 10.423, 9.579], [8.944, 2.701, 4.394], [5.723, 1.34, 7.089], [1.084, 5.885, 0.808], [1.723, 10.347, 4.134], [9.948, 6.627, 8.507], [7.3, 7.805, 8.192], [7.633, 4.453, 3.072], [4.274, 9.46, 1.947], [7.89, 10.54, 7.744], [1.654, 8.122, 1.11], [2.994, 10.33, 6.956], [1.286, 3.07, 5.561], [0.313, 4.217, 7.609], [8.563, 6.901, 2.804], [3.432, 7.258, 3.809], [7.378, 1.484, 2.339], [6.987, 9.472, 2.392], [3.653, 1.316, 2.674], [8.862, 2.782, 7.934], [9.134, 4.851, 5.548], [9.929, 0.158, 2.896], [2.269, 5.383, 8.395], [4.808, 1.978, 9.202]], "Zr": [[6.167, 0.326, 9.036], [10.301, 9.607, 4.818]]}}, "run_times": ["melt and quench on the learned potential PET-MAD-S 1.6 (with VASP's single points, to correct its pressure), 6 runs (100 to 103 atoms): 3,586 to 6,032 s each on 4 vCPUs (AMD EPYC, Intel Xeon).", "r²SCAN+rVV10 relaxation in VASP, 6 runs (100 to 103 atoms): 285 to 550 s each on 16 vCPUs (AMD EPYC, Intel Xeon).", "r²SCAN response to a field in VASP, 4 runs (100 to 101 atoms): 1,175 to 1,903 s each on 16 vCPUs (AMD EPYC, Intel Xeon).", "r²SCAN+rVV10 force constants in VASP, 4 runs (100 to 101 atoms): 643 to 826 s each on 16 vCPUs (AMD EPYC, Intel Xeon).", "r²SCAN+rVV10 elastic constants in VASP, 6 runs (100 to 103 atoms): 806 to 1,464 s each on 16 vCPUs (AMD EPYC, Intel Xeon).", "HSE06 levels in VASP, 4 runs (100 to 101 atoms): 207 to 321 s each on 16 vCPUs (AMD EPYC).", "r²SCAN optical spectrum in VASP, 4 runs (100 to 101 atoms): 555 to 875 s each on 16 vCPUs (AMD EPYC)."]}